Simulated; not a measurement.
{"formula": "ThPo2", "space_group": "P-3m1", "property": "refractive index and optical absorption", "method": {"name": "r²SCAN with spin–orbit coupling, by independent particles, with the shift that would give HSE06's gap without the coupling, and without excitons, local fields or phonons", "program": "dft", "known_error": "In our tests it missed 15 measured gaps of compounds of Tl, Pb or Bi by 0.4 eV on average, mostly too low, and eight refractive indices were 4% too high."}, "notes": ["Each transition is smeared by 0.1 eV, which limits how well an onset is placed.", "Local fields would lower the index and the absorption most for light polarised perpendicular to its layers. In our tests on four layered semiconductors, that index less the one within the layers was 0.2 to 0.6 too high, so a large birefringence may be half the real one, and a small one many times too small or of the wrong sign.", "The remaining notes are on the crystal's structure and ground state.", "Nearly all the compounds of Po from which the hull is built are copies of like elements' compounds, so a missing competing phase is likelier than usual.", "Without spin–orbit coupling, the gap in r²SCAN+rVV10 of a compound of Pb, Bi or Po can be far wider than the real one, as it is in PbTe and Bi₂Te₃.", "With spin–orbit coupling a gap in r²SCAN+rVV10 is usually too narrow, so it needn't be nearer the real one than the gap without."], "caution": "The crystal's structure or ground state is in some doubt; see the notes after the results.", "values": {"refractive_index_at_long_wavelengths": 3.21, "electronic_permittivity": 10.3, "refractive_index_at_589_nm": 3.16, "refractive_index_at_589_nm_by_polarisation": {"across c": 3.25, "along c": 3.11}, "birefringence_at_long_wavelengths": 0.479, "birefringence_at_589_nm": 0.139, "abbe_number": null, "onset_of_direct_absorption_at_1_per_μm_eV": 1.24, "onset_above_band_gap_eV": 0.32, "onset_of_direct_absorption_at_10_per_μm_eV": 1.54, "direct_absorption_at_589_nm_per_μm": 30, "efficiency_of_an_ideal_solar_cell_0.5_μm_thick_by_direct_absorption_percent": 21.8}, "structure": {"cell": {"a": 4.548, "c": 7.044}, "sites": [["Th", "1a", 0, 0, 0], ["Po", "2d", "1/3", "2/3", 0.2659]], "relaxed_in": "r²SCAN+rVV10", "starting_structure": "a guess, made by putting other elements into another crystal's structure, with its cell estimated from like compounds, by learned potentials and a fit to DFT's volumes"}, "ground_state": {"method": "r²SCAN+rVV10", "program": "dft", "energy_above_hull_meV_per_atom": 53, "magnetic_order": "none"}, "notes_on_the_results": {"notes": ["Every transition is moved up by 0.18 eV, which without the coupling would make the least direct gap 1.86 eV, as in HSE06. The coupling narrows r²SCAN's least direct gap by 0.62 eV, to 1.06 eV, which the shift makes 1.24 eV. It narrows r²SCAN's band gap by 0.50 eV, and the same change turns the 1.43 eV in HSE06 into 0.92 eV.", "Up to 8 eV, the mean ε₂, smoothed by 0.1 eV, has peaks of 9.4 at 2.0 eV, 9.0 at 2.6 eV, 8.9 at 3.2 eV and 9.9 at 5.3 eV.", "Light of 589 nm lies above the direct gap, so the index there is the real part of a complex one, which we haven't tested and which can change fast with the wavelength. The mean index doesn't rise from 656 nm to 486, where it is 3.83 and 3.20, so it has no Abbe number.", "Sunlight (AM1.5G) offers 52.0 mA/cm² above the band gap of 0.92 eV, of which a film 500 nm thick on a mirror, with no reflection at its front, absorbs 37.7 by direct transitions. With only the radiative loss of a perfect absorber with that gap, a film's efficiency would be 21.8%. With so indirect a gap a real film also absorbs with a phonon's help, as silicon does, and could be far more efficient.", "Without the coupling, by the same functional and shift, absorption would reach 1 per μm at 1.86 eV, which is 0.43 eV above its band gap of 1.43 eV; at 589 nm the absorption would be 15 per μm and the index 4.24; a film's efficiency would be 18.4%.", "The remaining notes are on the crystal's structure and ground state.", "The crystal lies 53 meV per atom above another structure of this formula, one built by analogy with a form of UTe₂, in space group Immm."]}, "run_times": {"this_property": ["r²SCAN single point, 2 runs (3 atoms): 3 s (100 k-points) and 4 s (384 k-points) on 4 vCPUs (AMD EPYC).", "r²SCAN single point with band energies, 4 runs (3 atoms, 100 k-points): from 5 s (bands at 52 k-points) to 7 s (bands at 68 k-points) on 4 vCPUs (AMD EPYC), summing to 23 s.", "HSE06 single point with band energies (3 atoms, 144 k-points, bands at 2 k-points): 20 s on 16 vCPUs (AMD EPYC).", "r²SCAN+SOC single point with band energies (3 atoms, 100 k-points, with a search for the band edges over many further k-points): 31 s on 16 vCPUs (AMD EPYC).", "r²SCAN+SOC single point with independent-particle optics (3 atoms, 288 k-points, 18,432-point k-mesh for the optics, 68 empty bands): 9.6 min on 32 vCPUs (AMD EPYC).", "r²SCAN single point with independent-particle optics (3 atoms, 288 k-points, 18,432-point k-mesh for the optics, 34 empty bands): 2.0 min on 16 vCPUs (AMD EPYC).", "r²SCAN single point with independent-particle optics (3 atoms, 144 k-points, 34 empty bands, k·p interpolation between the k-points): 1.9 min on 4 vCPUs (AMD EPYC).", "Together these used 6.1 vCPU-hours."]}}